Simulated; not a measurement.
{"material": "TiSi₂ on InP(110)", "family": "semiconductors under one contact", "design": {"semiconductor": "InP", "face": "(110)", "contact": "TiSi2"}, "name": "TiSi₂ on InP(110)", "semiconductor": "InP", "semiconductor_face": "(110)", "contact": "TiSi2", "contact_structure": "C54", "contact_space_group": "Fddd", "spin": "none, so any magnetic order is left out", "terminating_element": null, "segregated_element": null, "method": "Periodic cells of alternating semiconductor and contact, each with two interfaces and its own orientation of the contact, which takes the strain. The learned potential PET-MAD chose each cell's endings and arrangement. Our DFT code then relaxed all but the semiconductor's middle in r²SCAN (PAW, 480 eV). A barrier joins r²SCAN's Fermi level to the bulk's HSE06 band edges through the electrostatic potential in that middle, with spin–orbit coupling in the valence edge. It and the interface energy are means of the cell's two interfaces. The interface energy is against the bulk semiconductor and the strained contact, whose strain energy is the learned potential's, at the chemical potentials given, which are in the middle of any range that is left free, and against the pure element for any added atoms. That with no reservoir has each cell at the potentials that favour it least, of those that the two crystals allow. A relaxation has settled once its forces are under 0.12 eV/Å and the next step promises under 0.03 eV, or once they are under 0.35 eV/Å and two steps have gained under 0.03 eV.", "check_against_measurements": {"summary": "The calculated electron barriers were compared with 84 published values, for cleanly laid metals and a few silicides on 16 semiconductors, and their difference between two semiconductors under one contact was 0.42 eV off (root mean square), or 0.38 eV without two partly finished cases. Diamond, SiC, GaN and ZnO were then set aside, as their barriers had been 0.6 to 1.2 eV off in separate checks of changing the contact, and on the other eleven it was 0.30 eV off, against 0.58 eV for predicting none, with barriers that were 0.16 eV too low on average, and nearly 0.4 eV on ZnS, ZnTe and CdTe. The difference between two contacts on one III–V crystal was worse than predicting none, and so was that between two nitrides or other such compounds on Si or Ge. On Ge, counting a later comparison, six of the seven contacts that were calculated under 0.35 eV measure 0.49 to 0.60. The ordered alloys, InAs, GaSb, AlSb, AlP, BP, BAs, BeTe, CdSe, the polar faces of CdS, compound contacts on any of these but Si and Ge, hole barriers, interface energies and the effect of changing the face are unchecked.", "properties": {"electron barrier": {"bar": "missed, with an error in a change of 0.42 eV, against a bar of 0.40 and 1.50 for predicting no change, once two partly finished cases are counted", "least_change_taken_as_resolved": "0.45 eV"}}, "failed": {"a barrier's change between two contacts on one III–V crystal": "an error in a change of 0.22 eV, against a bar of 0.40 and 0.17 for predicting no change", "a barrier's change between two nitrides or other such compounds on Si or Ge": "an error in a change of 0.36 eV, against a bar of 0.40 and 0.26 for predicting no change"}}, "notes": ["every interface is clean and at 0 K; the search lets the outer 3 to 4 Å of each crystal mix, which for a reactive metal can take up most or all of the contact, as that may be only 11 Å thick", "the search is short and can miss the lowest arrangement, and the barriers have no image lowering or band bending", "the k-mesh is shifted to leave out the zone's centre, so states at a band's very edge aren't sampled; a negative barrier means that the Fermi level lies in the band, and its size is rough", "VASP supplied the band edges' small steps from the k-mesh to the true extrema, and the spin–orbit shift"], "caution": "Some of these results are doubtful; see the notes after them.", "electron_barrier_eV": 0.22, "hole_barrier_eV": 1.11, "hse06_band_gap_eV": 1.34, "interface_energy_J_per_m2": 1.3, "interface_energy_with_no_reservoir_J_per_m2": 1.64, "values_are": "means over the cells", "cells_without_a_result": 0, "barrier_standard_error_eV": 0.09, "barrier_standard_error_is": "from these cells' scatter", "chemical_potentials_against_the_elements_eV": {"In": -0.38, "P": -0.38, "Ti": -0.79, "Si": -0.4}, "cells": [{"contact_face": "(010)", "contact_strains_percent": [-1.2, -2.0], "area_angstrom2": 98.6, "formula": "In42P47Si70Ti40", "electron_barrier_eV": 0.3, "hole_barrier_eV": 1.04, "interface_energy_J_per_m2": 1.15, "rough_electron_barriers_at_the_semiconductors_upper_and_lower_faces_from_the_field_in_its_middle_eV": [0.36, 0.23], "k_mesh": [4, 2, 1], "largest_force_eV_per_angstrom": 0.09, "relaxation_settled": true, "thickest_mixed_layer_angstrom": 0.8, "contact_atoms": 110, "contact_atoms_over_3.6_angstrom_from_the_semiconductors": 74, "structure_from_the_learned_potential": {"lattice_angstrom": [[-8.349, 0.0, 0.0], [-4.174, -11.807, 0.0], [0.027, 0.599, 38.368]], "species": ["Si", "Si", "Si", "Si", "Si", "Ti", "Ti", "Ti", "Ti", "Ti", "Si", "Si", "Si", "Si", "Si", "Si", "Si", "Si", "Si", "Ti", "P", "Ti", "Si", "Ti", "Ti", "P", "Ti", "In", "P", "P", "In", "P", "P", "P", "In", "In", "In", "In", "P", "In", "P", "In", "P", "In", "P", "P", "In", "In", "In", "In", "In", "P", "P", "P", "P", "In", "In", "In", "In", "P", "P", "P", "P", "In", "In", "In", "In", "P", "P", "P", "P", "In", "In", "In", "In", "P", "P", "P", "P", "In", "In", "In", "In", "P", "P", "P", "P", "In", "In", "In", "In", "P", "P", "P", "P", "In", "P", "In", "P", "P", "In", "P", "In", "In", "P", "In", "P", "In", "P", "In", "P", "P", "P", "Ti", "Si", "Ti", "P", "Ti", "Ti", "Ti", "Si", "Si", "Si", "Si", "Si", "Si", "Si", "Si", "Si", "Ti", "Ti", "Ti", "Ti", "Ti", "Si", "Si", "Si", "Si", "Si", "Si", "Si", "Si", "Si", "Si", "Ti", "Ti", "Ti", "Ti", "Ti", "Si", "Si", "Si", "Si", "Si", "Si", "Si", "Si", "Si", "Si", "Ti", "Ti", "Ti", "Ti", "Ti", "Si", "Si", "Si", "Si", "Si", "Si", "Si", "Si", "Si", "Si", "Ti", "Ti", "Ti", "Ti", "Ti", "Si", "Si", "Si", "Si", "Si", "Si", "Si", "Si", "Si", "Si", "Ti", "Ti", "Ti", "Ti", "Ti", "Si", "Si", "Si", "Si", "Si"], "cartesian_positions_angstrom": [[-4.059, -10.29, -15.29], [-8.237, -7.955, -15.275], [-4.033, -5.518, -15.192], [-4.039, -0.951, -15.099], [-8.249, -3.306, -15.119], [-6.121, -6.768, -14.543], [-6.131, -2.166, -14.45], [-10.315, -9.141, -14.445], [-6.151, -11.436, -14.314], [-1.952, -4.462, -14.22], [-3.858, -7.684, -13.956], [-8.23, -0.951, -13.867], [-8.615, -10.773, -13.719], [-8.193, -5.698, -13.759], [-4.059, -3.263, -13.514], [-6.114, -4.479, -13.258], [-2.015, -2.072, -13.015], [-10.172, -6.944, -12.974], [-4.31, -9.973, -12.894], [-7.941, -8.405, -12.744], [-5.497, -7.956, -12.42], [-8.226, -3.372, -12.241], [-6.721, -1.212, -12.136], [-4.142, -0.925, -12.13], [-4.104, -5.782, -12.11], [-7.052, -10.614, -11.901], [-0.877, -0.307, -11.607], [-10.372, -10.433, -11.585], [-2.027, -4.508, -11.488], [-6.216, -4.69, -11.017], [-8.366, -6.098, -10.926], [-4.051, -7.166, -9.638], [-4.2, -1.361, -9.593], [-8.452, -1.386, -9.482], [-6.023, -8.828, -9.462], [-2.194, -2.91, -9.378], [-10.494, -8.859, -9.305], [-6.274, -2.793, -9.296], [-8.268, -7.643, -9.02], [-4.169, -0.0, -7.37], [-6.238, -10.326, -7.358], [-4.151, -5.949, -7.371], [-2.088, -4.426, -7.323], [-0.038, -0.028, -7.289], [-6.214, -4.401, -7.289], [-10.473, -10.382, -7.262], [-8.31, -5.827, -7.213], [-6.262, -2.952, -5.218], [-2.087, -2.952, -5.218], [-6.262, -8.855, -5.218], [-10.436, -8.855, -5.218], [-8.349, -7.38, -5.218], [-4.174, -7.38, -5.218], [-4.174, -1.476, -5.218], [-8.349, -1.476, -5.218], [-4.174, 0.0, -3.131], [0.0, 0.0, -3.131], [-4.174, -5.904, -3.131], [-8.349, -5.904, -3.131], [-6.262, -4.428, -3.131], [-2.087, -4.428, -3.131], [-6.262, -10.331, -3.131], [-10.436, -10.331, -3.131], [-6.262, -8.855, -1.044], [-10.436, -8.855, -1.044], [-2.087, -2.952, -1.044], [-6.262, -2.952, -1.044], [-4.174, -1.476, -1.044], [-8.349, -1.476, -1.044], [-4.174, -7.38, -1.044], [-8.349, -7.38, -1.044], [-4.174, -5.904, 1.044], [-8.349, -5.904, 1.044], [0.0, 0.0, 1.044], [-4.174, 0.0, 1.044], [-6.262, -10.331, 1.044], [-10.436, -10.331, 1.044], [-2.087, -4.428, 1.044], [-6.262, -4.428, 1.044], [-2.087, -2.952, 3.131], [-6.262, -2.952, 3.131], [-10.436, -8.855, 3.131], [-6.262, -8.855, 3.131], [-4.174, -7.38, 3.131], [-8.349, -7.38, 3.131], [-8.349, -1.476, 3.131], [-4.174, -1.476, 3.131], [0.0, 0.0, 5.218], [-4.174, 0.0, 5.218], [-8.349, -5.904, 5.218], [-4.174, -5.904, 5.218], [-2.087, -4.428, 5.218], [-6.262, -4.428, 5.218], [-10.436, -10.331, 5.218], [-6.262, -10.331, 5.218], [-6.26, -2.806, 7.199], [-8.372, -7.462, 7.256], [-10.491, -8.883, 7.318], [-4.184, -7.355, 7.32], [-4.107, -1.463, 7.316], [-2.05, -2.988, 7.336], [-8.384, -1.435, 7.33], [-6.239, -8.911, 7.378], [-8.43, -5.724, 9.091], [-6.36, -4.291, 9.226], [-4.208, -5.66, 9.28], [-10.532, -10.587, 9.259], [-4.072, 0.004, 9.419], [-6.229, -10.211, 9.598], [-0.138, -0.256, 9.672], [-2.097, -4.148, 9.735], [-4.143, -2.552, 11.052], [-4.016, -7.612, 11.099], [-10.339, -6.272, 11.538], [-7.79, -6.473, 11.529], [-2.029, -1.591, 11.531], [-8.818, -8.572, 11.585], [-6.194, -8.568, 11.586], [-6.055, -3.808, 11.59], [-10.253, -10.761, 11.606], [-8.195, -2.636, 12.302], [-4.04, -0.236, 12.378], [-4.049, -9.745, 12.408], [-4.02, -5.036, 12.427], [-6.124, -1.422, 12.78], [-6.128, -10.933, 12.842], [-1.925, -3.866, 12.866], [-6.073, -6.159, 12.998], [-10.375, -8.611, 13.156], [-4.014, -2.637, 13.614], [-8.22, -0.283, 13.606], [-8.201, -4.974, 13.648], [-4.045, -7.37, 13.685], [-8.193, -9.778, 13.725], [-10.27, -6.202, 14.349], [-6.137, -8.549, 14.353], [-6.106, -3.795, 14.386], [-1.943, -1.476, 14.373], [-10.3, -10.94, 14.433], [-4.027, -0.31, 14.965], [-8.204, -2.634, 14.896], [-4.02, -5.005, 14.97], [-8.204, -7.37, 14.971], [-4.036, -9.726, 14.972], [-6.122, -1.468, 15.702], [-1.935, -3.824, 15.694], [-6.127, -6.181, 15.697], [-10.278, -8.557, 15.752], [-6.117, -10.92, 15.682], [-4.025, -2.645, 16.436], [-8.202, -4.996, 16.421], [-4.033, -7.364, 16.449], [-8.198, -9.751, 16.465], [-8.21, -0.29, 16.432], [-1.941, -1.466, 17.034], [-6.117, -3.823, 17.032], [-10.286, -6.182, 17.031], [-6.122, -8.551, 17.031], [-10.295, -10.926, 17.061], [-8.204, -2.642, 17.769], [-4.025, -5.004, 17.766], [-8.209, -7.374, 17.751], [-4.036, -9.729, 17.768], [-4.027, -0.292, 17.784], [-1.94, -3.821, 18.5], [-6.12, -6.189, 18.47], [-10.29, -8.558, 18.508], [-6.115, -10.918, 18.502], [-6.116, -1.466, 18.509], [-4.026, -2.643, 19.104], [-8.208, -5.013, 19.085], [-4.028, -7.364, 19.088], [-8.204, -9.742, 19.115], [-8.201, -0.287, 19.106], [-6.122, -3.824, 19.815], [-10.293, -6.186, 19.83], [-6.112, -8.555, 19.815], [-10.286, -10.916, 19.87], [-1.941, -1.464, 19.851], [-4.031, -4.99, 20.548], [-8.204, -7.385, 20.519], [-4.031, -9.732, 20.527], [-4.026, -0.283, 20.594], [-8.203, -2.648, 20.571], [-1.942, -3.818, 21.167], [-6.123, -6.194, 21.094], [-10.289, -8.55, 21.157], [-6.117, -10.911, 21.171], [-6.115, -1.472, 21.154], [-8.215, -5.023, 21.861], [-4.039, -7.351, 21.854], [-8.207, -9.749, 21.935], [-8.206, -0.291, 21.92], [-4.014, -2.636, 21.936], [-10.288, -6.172, 22.648], [-6.124, -8.536, 22.595], [-10.289, -10.941, 22.73], [-1.925, -1.478, 22.732], [-6.128, -3.834, 22.548]]}, "structure_relaxed_in_r2scan": {"lattice_angstrom": [[-8.349, 0.0, 0.0], [-4.174, -11.807, 0.0], [0.034, 0.648, 38.386]], "species": ["Si", "Si", "Si", "Si", "Si", "Ti", "Ti", "Ti", "Ti", "Ti", "Si", "Si", "Si", "Si", "Si", "Si", "Si", "Si", "Si", "Ti", "P", "Ti", "Si", "Ti", "Ti", "P", "Ti", "In", "P", "P", "In", "P", "P", "P", "In", "In", "In", "In", "P", "In", "P", "In", "P", "In", "P", "P", "In", "In", "In", "In", "In", "P", "P", "P", "P", "In", "In", "In", "In", "P", "P", "P", "P", "In", "In", "In", "In", "P", "P", "P", "P", "In", "In", "In", "In", "P", "P", "P", "P", "In", "In", "In", "In", "P", "P", "P", "P", "In", "In", "In", "In", "P", "P", "P", "P", "In", "P", "In", "P", "P", "In", "P", "In", "In", "P", "In", "P", "In", "P", "In", "P", "P", "P", "Ti", "Si", "Ti", "P", "Ti", "Ti", "Ti", "Si", "Si", "Si", "Si", "Si", "Si", "Si", "Si", "Si", "Ti", "Ti", "Ti", "Ti", "Ti", "Si", "Si", "Si", "Si", "Si", "Si", "Si", "Si", "Si", "Si", "Ti", "Ti", "Ti", "Ti", "Ti", "Si", "Si", "Si", "Si", "Si", "Si", "Si", "Si", "Si", "Si", "Ti", "Ti", "Ti", "Ti", "Ti", "Si", "Si", "Si", "Si", "Si", "Si", "Si", "Si", "Si", "Si", "Ti", "Ti", "Ti", "Ti", "Ti", "Si", "Si", "Si", "Si", "Si", "Si", "Si", "Si", "Si", "Si", "Ti", "Ti", "Ti", "Ti", "Ti", "Si", "Si", "Si", "Si", "Si"], "cartesian_positions_angstrom": [[-4.079, -10.353, -15.292], [-8.248, -8.023, -15.188], [-4.05, -5.567, -15.157], [-4.065, -0.962, -15.07], [-8.269, -3.335, -15.111], [-6.152, -6.797, -14.51], [-6.157, -2.177, -14.456], [-10.359, -9.17, -14.454], [-6.151, -11.489, -14.331], [-1.97, -4.479, -14.25], [-3.883, -7.715, -13.941], [-8.279, -1.027, -13.871], [-8.477, -10.597, -13.775], [-8.229, -5.73, -13.722], [-4.081, -3.274, -13.594], [-6.137, -4.493, -13.235], [-2.042, -2.11, -12.986], [-10.21, -6.986, -12.936], [-4.281, -9.987, -12.895], [-7.978, -8.302, -12.561], [-5.505, -7.937, -12.374], [-8.24, -3.372, -12.232], [-6.744, -1.171, -12.176], [-4.173, -0.941, -12.164], [-4.091, -5.773, -12.132], [-7.076, -10.642, -11.904], [-0.902, -0.306, -11.623], [-10.294, -10.405, -11.659], [-2.061, -4.467, -11.486], [-6.172, -4.67, -10.99], [-8.384, -5.99, -10.875], [-4.002, -7.14, -9.65], [-4.203, -1.328, -9.612], [-8.45, -1.388, -9.484], [-5.984, -8.743, -9.407], [-2.207, -2.902, -9.381], [-10.494, -8.89, -9.346], [-6.264, -2.771, -9.291], [-8.271, -7.639, -9.05], [-4.174, 0.006, -7.377], [-6.245, -10.314, -7.363], [-4.142, -5.952, -7.377], [-2.083, -4.425, -7.319], [-0.042, -0.019, -7.293], [-6.208, -4.395, -7.295], [-10.474, -10.375, -7.271], [-8.3, -5.826, -7.22], [-6.262, -2.952, -5.218], [-2.087, -2.952, -5.218], [-6.262, -8.855, -5.218], [-10.436, -8.855, -5.218], [-8.349, -7.38, -5.218], [-4.174, -7.38, -5.218], [-4.174, -1.476, -5.218], [-8.349, -1.476, -5.218], [-4.174, 0.0, -3.131], [0.0, 0.0, -3.131], [-4.174, -5.904, -3.131], [-8.349, -5.904, -3.131], [-6.262, -4.428, -3.131], [-2.087, -4.428, -3.131], [-6.262, -10.331, -3.131], [-10.436, -10.331, -3.131], [-6.262, -8.855, -1.044], [-10.436, -8.855, -1.044], [-2.087, -2.952, -1.044], [-6.262, -2.952, -1.044], [-4.174, -1.476, -1.044], [-8.349, -1.476, -1.044], [-4.174, -7.38, -1.044], [-8.349, -7.38, -1.044], [-4.174, -5.904, 1.044], [-8.349, -5.904, 1.044], [0.0, 0.0, 1.044], [-4.174, 0.0, 1.044], [-6.262, -10.331, 1.044], [-10.436, -10.331, 1.044], [-2.087, -4.428, 1.044], [-6.262, -4.428, 1.044], [-2.087, -2.952, 3.131], [-6.262, -2.952, 3.131], [-10.436, -8.855, 3.131], [-6.262, -8.855, 3.131], [-4.174, -7.38, 3.131], [-8.349, -7.38, 3.131], [-8.349, -1.476, 3.131], [-4.174, -1.476, 3.131], [0.0, 0.0, 5.218], [-4.174, 0.0, 5.218], [-8.349, -5.904, 5.218], [-4.174, -5.904, 5.218], [-2.087, -4.428, 5.218], [-6.262, -4.428, 5.218], [-10.436, -10.331, 5.218], [-6.262, -10.331, 5.218], [-6.255, -2.775, 7.18], [-8.361, -7.466, 7.27], [-10.485, -8.882, 7.312], [-4.189, -7.374, 7.308], [-4.091, -1.45, 7.324], [-2.035, -2.989, 7.33], [-8.386, -1.419, 7.348], [-6.236, -8.938, 7.396], [-8.356, -5.745, 9.111], [-6.313, -4.29, 9.184], [-4.198, -5.684, 9.25], [-10.568, -10.549, 9.268], [-4.116, 0.017, 9.435], [-6.244, -10.22, 9.641], [-0.119, -0.269, 9.728], [-2.059, -4.248, 9.656], [-4.176, -2.494, 11.04], [-4.028, -7.614, 11.089], [-10.355, -6.261, 11.522], [-7.817, -6.501, 11.579], [-2.031, -1.558, 11.566], [-8.807, -8.629, 11.546], [-6.202, -8.557, 11.59], [-6.062, -3.785, 11.55], [-10.245, -10.766, 11.582], [-8.216, -2.658, 12.293], [-4.05, -0.216, 12.369], [-4.021, -9.707, 12.395], [-4.025, -5.014, 12.378], [-6.133, -1.398, 12.832], [-6.131, -10.921, 12.864], [-1.928, -3.868, 12.922], [-6.061, -6.116, 13.021], [-10.343, -8.583, 13.184], [-4.009, -2.618, 13.599], [-8.227, -0.277, 13.584], [-8.198, -4.976, 13.656], [-4.036, -7.354, 13.672], [-8.183, -9.749, 13.714], [-10.266, -6.187, 14.347], [-6.143, -8.507, 14.357], [-6.1, -3.796, 14.388], [-1.939, -1.462, 14.382], [-10.304, -10.915, 14.406], [-4.025, -0.293, 15.021], [-8.207, -2.629, 14.92], [-4.021, -4.999, 14.99], [-8.204, -7.351, 15.016], [-4.033, -9.706, 14.998], [-6.13, -1.456, 15.691], [-1.938, -3.81, 15.705], [-6.122, -6.165, 15.713], [-10.278, -8.546, 15.767], [-6.118, -10.905, 15.674], [-4.033, -2.632, 16.424], [-8.204, -4.984, 16.434], [-4.033, -7.351, 16.443], [-8.191, -9.739, 16.473], [-8.212, -0.276, 16.424], [-1.948, -1.459, 17.058], [-6.12, -3.806, 17.056], [-10.291, -6.167, 17.07], [-6.117, -8.536, 17.058], [-10.292, -10.915, 17.066], [-8.208, -2.634, 17.79], [-4.032, -4.989, 17.779], [-8.209, -7.366, 17.766], [-4.027, -9.719, 17.77], [-4.034, -0.279, 17.805], [-1.948, -3.81, 18.503], [-6.126, -6.176, 18.475], [-10.291, -8.544, 18.509], [-6.113, -10.903, 18.482], [-6.119, -1.455, 18.499], [-4.033, -2.633, 19.139], [-8.214, -5.003, 19.118], [-4.032, -7.354, 19.113], [-8.207, -9.723, 19.126], [-8.202, -0.273, 19.126], [-6.127, -3.817, 19.828], [-10.3, -6.176, 19.857], [-6.118, -8.541, 19.831], [-10.287, -10.905, 19.871], [-1.944, -1.452, 19.842], [-4.036, -4.977, 20.561], [-8.209, -7.37, 20.541], [-4.035, -9.724, 20.522], [-4.027, -0.276, 20.589], [-8.206, -2.64, 20.568], [-1.95, -3.808, 21.188], [-6.133, -6.182, 21.124], [-10.292, -8.544, 21.18], [-6.118, -10.9, 21.186], [-6.115, -1.457, 21.162], [-8.215, -5.013, 21.892], [-4.047, -7.352, 21.881], [-8.209, -9.737, 21.923], [-8.205, -0.279, 21.935], [-4.025, -2.625, 21.962], [-10.294, -6.171, 22.648], [-6.145, -8.522, 22.594], [-10.278, -10.92, 22.707], [-1.936, -1.459, 22.692], [-6.138, -3.811, 22.537]]}}, {"contact_face": "(001)", "contact_strains_percent": [1.0, -0.8], "area_angstrom2": 98.6, "formula": "In44P48Si77Ti42", "electron_barrier_eV": 0.04, "hole_barrier_eV": 1.3, "interface_energy_J_per_m2": 1.36, "rough_electron_barriers_at_the_semiconductors_upper_and_lower_faces_from_the_field_in_its_middle_eV": [-0.19, 0.27], "k_mesh": [4, 2, 1], "largest_force_eV_per_angstrom": 0.119, "relaxation_settled": true, "thickest_mixed_layer_angstrom": 0.5, "contact_atoms": 119, "contact_atoms_over_3.6_angstrom_from_the_semiconductors": 82, "structure_from_the_learned_potential": {"lattice_angstrom": [[-8.349, 0.0, 0.0], [-4.174, -11.807, 0.0], [1.979, -4.298, 40.828]], "species": ["Si", "Si", "Si", "Ti", "Ti", "Si", "Si", "Si", "Si", "Si", "Si", "Si", "Ti", "Ti", "Ti", "P", "Si", "Si", "Si", "Si", "Si", "Si", "Ti", "Si", "P", "Ti", "Ti", "Ti", "Ti", "Si", "P", "P", "P", "P", "P", "In", "P", "In", "In", "In", "P", "In", "In", "In", "P", "In", "P", "P", "In", "In", "In", "In", "P", "P", "P", "P", "In", "In", "In", "In", "P", "P", "P", "P", "In", "In", "In", "In", "P", "P", "P", "P", "In", "In", "In", "In", "P", "P", "P", "P", "In", "In", "In", "In", "P", "P", "P", "P", "In", "In", "In", "In", "P", "P", "P", "P", "P", "In", "In", "In", "In", "P", "P", "P", "In", "P", "P", "In", "In", "P", "In", "P", "P", "In", "In", "P", "In", "P", "In", "Ti", "P", "Ti", "Si", "Ti", "Ti", "Ti", "Si", "Ti", "Si", "Ti", "Si", "Si", "Si", "Si", "Si", "Si", "Ti", "Ti", "Ti", "Si", "Ti", "Si", "Si", "Si", "Ti", "Si", "Si", "Si", "Si", "Si", "Si", "Si", "Si", "Si", "Si", "Si", "Si", "Si", "Si", "Si", "Si", "Ti", "Ti", "Ti", "Ti", "Ti", "Ti", "Ti", "Ti", "Ti", "Ti", "Si", "Si", "Si", "Si", "Si", "Si", "Si", "Si", "Si", "Si", "Si", "Si", "Si", "Si", "Si", "Si", "Si", "Si", "Si", "Si", "Ti", "Ti", "Ti", "Ti", "Ti", "Ti", "Ti", "Ti", "Ti", "Ti", "Si", "Si", "Si", "Si", "Si", "Si", "Si", "Si", "Si", "Si"], "cartesian_positions_angstrom": [[-1.291, -2.189, -14.248], [-6.858, -2.096, -14.247], [-6.847, -6.814, -14.242], [-8.236, -9.22, -14.27], [-12.402, -11.55, -14.272], [-6.841, -11.51, -14.243], [-9.639, -6.861, -14.231], [-5.49, -4.542, -14.22], [-11.03, -9.194, -14.234], [-5.458, -9.239, -14.231], [-9.609, -11.59, -14.221], [-2.666, -4.472, -14.188], [-4.082, -6.851, -14.202], [-4.069, -2.145, -14.196], [-8.261, -4.482, -14.124], [-2.592, -2.055, -12.258], [-1.25, -0.002, -12.258], [-9.653, -8.951, -12.236], [-6.84, -0.053, -12.236], [-6.817, -8.915, -12.228], [-5.563, -2.132, -12.156], [-2.613, -6.84, -12.116], [-4.128, -4.44, -12.103], [-5.502, -6.828, -12.09], [-6.774, -4.562, -12.049], [-8.225, -6.745, -12.042], [-4.051, -9.186, -12.051], [-8.264, -2.23, -12.018], [-8.21, -11.709, -12.003], [-9.849, -4.657, -11.92], [-6.247, -10.456, -10.741], [-10.219, -10.469, -10.721], [-4.155, -7.247, -9.856], [-4.123, -1.358, -9.637], [-8.397, -1.53, -9.535], [-2.113, -3.085, -9.532], [-8.313, -7.24, -9.492], [-6.237, -2.871, -9.427], [-10.423, -8.593, -8.944], [-6.217, -8.576, -8.914], [-6.223, -4.423, -7.387], [-4.168, -0.076, -7.386], [-4.164, -5.943, -7.374], [-8.352, -0.067, -7.373], [-2.104, -4.443, -7.35], [-8.338, -5.862, -7.324], [-6.248, -10.406, -7.177], [-10.444, -10.407, -7.178], [-6.262, -2.952, -5.218], [-2.087, -2.952, -5.218], [-6.262, -8.855, -5.218], [-10.436, -8.855, -5.218], [-8.349, -7.38, -5.218], [-4.174, -7.38, -5.218], [-4.174, -1.476, -5.218], [-8.349, -1.476, -5.218], [-4.174, 0.0, -3.131], [0.0, 0.0, -3.131], [-4.174, -5.904, -3.131], [-8.349, -5.904, -3.131], [-6.262, -4.428, -3.131], [-2.087, -4.428, -3.131], [-6.262, -10.331, -3.131], [-10.436, -10.331, -3.131], [-6.262, -8.855, -1.044], [-10.436, -8.855, -1.044], [-2.087, -2.952, -1.044], [-6.262, -2.952, -1.044], [-4.174, -1.476, -1.044], [-8.349, -1.476, -1.044], [-4.174, -7.38, -1.044], [-8.349, -7.38, -1.044], [-4.174, -5.904, 1.044], [-8.349, -5.904, 1.044], [0.0, 0.0, 1.044], [-4.174, 0.0, 1.044], [-6.262, -10.331, 1.044], [-10.436, -10.331, 1.044], [-2.087, -4.428, 1.044], [-6.262, -4.428, 1.044], [-2.087, -2.952, 3.131], [-6.262, -2.952, 3.131], [-10.436, -8.855, 3.131], [-6.262, -8.855, 3.131], [-4.174, -7.38, 3.131], [-8.349, -7.38, 3.131], [-8.349, -1.476, 3.131], [-4.174, -1.476, 3.131], [0.0, 0.0, 5.218], [-4.174, 0.0, 5.218], [-8.349, -5.904, 5.218], [-4.174, -5.904, 5.218], [-2.087, -4.428, 5.218], [-6.262, -4.428, 5.218], [-10.436, -10.331, 5.218], [-6.262, -10.331, 5.218], [-8.353, -7.45, 7.254], [-2.099, -2.912, 7.268], [-6.261, -2.925, 7.274], [-10.47, -8.868, 7.291], [-6.25, -8.884, 7.295], [-4.18, -1.444, 7.326], [-4.192, -7.389, 7.332], [-8.35, -1.459, 7.357], [-8.365, -5.86, 9.195], [-2.132, -4.465, 9.294], [-6.29, -4.395, 9.374], [-4.075, 0.001, 9.41], [-4.223, -5.908, 9.411], [-6.236, -10.265, 9.441], [-0.117, -0.059, 9.477], [-10.449, -10.36, 9.477], [-8.099, -7.314, 11.294], [-10.339, -8.549, 11.381], [-6.477, -2.825, 11.451], [-4.349, -1.355, 11.546], [-6.038, -8.827, 11.589], [-4.105, -7.037, 11.71], [-1.704, -3.836, 11.71], [-10.394, -11.569, 11.776], [-8.466, -0.607, 12.058], [-7.559, -5.291, 12.599], [-9.845, -10.046, 13.749], [-8.408, -2.734, 13.746], [-4.054, -5.324, 13.758], [-4.119, -10.15, 13.798], [-2.799, -2.683, 13.816], [-8.416, -7.729, 13.84], [-9.793, -5.516, 13.823], [-4.183, -0.405, 13.877], [-6.79, -10.02, 13.891], [-1.579, -0.469, 13.901], [-2.746, -7.669, 13.97], [-6.817, -0.67, 14.071], [-6.105, -3.838, 14.128], [-6.193, -6.563, 14.295], [-4.223, -2.912, 15.898], [-8.248, -5.223, 15.882], [-8.38, -9.98, 15.938], [-1.434, -2.924, 15.923], [-4.219, -7.603, 15.961], [-5.533, -9.972, 15.959], [-11.135, -9.965, 15.956], [-2.689, -5.193, 15.961], [-8.379, -0.523, 15.995], [-9.799, -7.645, 16.029], [-7.004, -2.747, 16.048], [-2.806, -0.494, 16.048], [-5.526, -0.544, 16.057], [-7.093, -7.711, 16.085], [-5.41, -5.255, 16.138], [-7.7, -11.179, 18.12], [-3.514, -8.824, 18.096], [-7.69, -6.423, 18.099], [-3.522, -4.104, 18.085], [-7.719, -1.714, 18.157], [-4.843, -1.706, 18.114], [-4.855, -11.116, 18.125], [-9.018, -8.758, 18.118], [-4.824, -6.452, 18.158], [-9.013, -4.035, 18.068], [-6.281, -4.06, 18.136], [-2.096, -1.722, 18.123], [-10.452, -11.147, 18.138], [-6.265, -8.799, 18.135], [-10.444, -6.421, 18.135], [-6.276, -11.148, 20.226], [-10.446, -8.79, 20.221], [-6.274, -6.43, 20.225], [-2.094, -4.068, 20.204], [-6.269, -1.704, 20.225], [-4.85, -4.035, 20.234], [-0.697, -1.667, 20.247], [-9.034, -11.115, 20.244], [-4.848, -8.756, 20.241], [-9.029, -6.397, 20.24], [-3.509, -1.739, 20.237], [-11.865, -11.183, 20.247], [-7.685, -8.825, 20.245], [-3.498, -6.465, 20.258], [-7.693, -4.103, 20.235], [-1.43, -0.554, 22.355], [-9.777, -10.003, 22.359], [-5.596, -7.644, 22.353], [-9.773, -5.282, 22.349], [-5.594, -2.922, 22.349], [-2.772, -2.855, 22.345], [-6.943, -0.488, 22.353], [-6.945, -9.934, 22.361], [-2.761, -7.58, 22.367], [-6.945, -5.214, 22.349], [-4.18, -5.249, 22.368], [-8.357, -2.887, 22.358], [-4.187, -0.525, 22.365], [-4.189, -9.97, 22.376], [-8.359, -7.61, 22.371], [-8.361, -0.519, 24.459], [-8.359, -9.957, 24.472], [-4.186, -7.619, 24.473], [-8.354, -5.256, 24.464], [-4.18, -2.889, 24.466], [-2.758, -5.233, 24.477], [-6.939, -2.848, 24.447], [-2.769, -0.475, 24.468], [-11.11, -9.937, 24.478], [-6.918, -7.596, 24.471], [-1.43, -2.924, 24.445], [-5.602, -0.536, 24.475], [-5.617, -9.984, 24.501], [-9.775, -7.645, 24.49], [-5.606, -5.292, 24.461]]}, "structure_relaxed_in_r2scan": {"lattice_angstrom": [[-8.349, 0.0, 0.0], [-4.174, -11.807, 0.0], [1.956, -4.367, 40.922]], "species": ["Si", "Si", "Si", "Ti", "Ti", "Si", "Si", "Si", "Si", "Si", "Si", "Si", "Ti", "Ti", "Ti", "P", "Si", "Si", "Si", "Si", "Si", "Si", "Ti", "Si", "P", "Ti", "Ti", "Ti", "Ti", "Si", "P", "P", "P", "P", "P", "In", "P", "In", "In", "In", "P", "In", "In", "In", "P", "In", "P", "P", "In", "In", "In", "In", "P", "P", "P", "P", "In", "In", "In", "In", "P", "P", "P", "P", "In", "In", "In", "In", "P", "P", "P", "P", "In", "In", "In", "In", "P", "P", "P", "P", "In", "In", "In", "In", "P", "P", "P", "P", "In", "In", "In", "In", "P", "P", "P", "P", "P", "In", "In", "In", "In", "P", "P", "P", "In", "P", "P", "In", "In", "P", "In", "P", "P", "In", "In", "P", "In", "P", "In", "Ti", "P", "Ti", "Si", "Ti", "Ti", "Ti", "Si", "Ti", "Si", "Ti", "Si", "Si", "Si", "Si", "Si", "Si", "Ti", "Ti", "Ti", "Si", "Ti", "Si", "Si", "Si", "Ti", "Si", "Si", "Si", "Si", "Si", "Si", "Si", "Si", "Si", "Si", "Si", "Si", "Si", "Si", "Si", "Si", "Ti", "Ti", "Ti", "Ti", "Ti", "Ti", "Ti", "Ti", "Ti", "Ti", "Si", "Si", "Si", "Si", "Si", "Si", "Si", "Si", "Si", "Si", "Si", "Si", "Si", "Si", "Si", "Si", "Si", "Si", "Si", "Si", "Ti", "Ti", "Ti", "Ti", "Ti", "Ti", "Ti", "Ti", "Ti", "Ti", "Si", "Si", "Si", "Si", "Si", "Si", "Si", "Si", "Si", "Si"], "cartesian_positions_angstrom": [[-1.24, -2.124, -14.314], [-6.835, -2.016, -14.331], [-6.814, -6.736, -14.258], [-8.206, -9.134, -14.33], [-12.351, -11.471, -14.313], [-6.806, -11.453, -14.302], [-9.588, -6.777, -14.276], [-5.421, -4.426, -14.349], [-10.98, -9.133, -14.273], [-5.422, -9.155, -14.28], [-9.589, -11.517, -14.254], [-2.588, -4.424, -14.269], [-4.047, -6.755, -14.221], [-4.011, -2.067, -14.273], [-8.2, -4.418, -14.059], [-2.493, -1.989, -12.335], [-1.219, 0.062, -12.31], [-9.631, -8.938, -12.275], [-6.794, 0.027, -12.254], [-6.79, -8.897, -12.279], [-5.586, -2.108, -12.273], [-2.519, -6.781, -12.184], [-4.077, -4.372, -12.253], [-5.532, -6.767, -12.116], [-6.595, -4.327, -11.809], [-8.193, -6.698, -12.044], [-4.02, -9.189, -12.126], [-8.246, -2.142, -12.054], [-8.156, -11.679, -12.083], [-9.881, -4.615, -11.806], [-6.242, -10.439, -10.772], [-10.136, -10.446, -10.716], [-4.215, -7.224, -9.66], [-4.197, -1.577, -9.748], [-8.443, -1.503, -9.556], [-2.075, -3.196, -9.545], [-8.352, -7.258, -9.483], [-6.374, -3.014, -9.395], [-10.477, -8.603, -8.96], [-6.26, -8.611, -8.918], [-6.258, -4.455, -7.296], [-4.201, -0.167, -7.495], [-4.167, -5.913, -7.359], [-8.368, -0.063, -7.397], [-2.103, -4.436, -7.294], [-8.366, -5.883, -7.322], [-6.3, -10.436, -7.186], [-10.443, -10.415, -7.192], [-6.262, -2.952, -5.218], [-2.087, -2.952, -5.218], [-6.262, -8.855, -5.218], [-10.436, -8.855, -5.218], [-8.349, -7.38, -5.218], [-4.174, -7.38, -5.218], [-4.174, -1.476, -5.218], [-8.349, -1.476, -5.218], [-4.174, 0.0, -3.131], [0.0, 0.0, -3.131], [-4.174, -5.904, -3.131], [-8.349, -5.904, -3.131], [-6.262, -4.428, -3.131], [-2.087, -4.428, -3.131], [-6.262, -10.331, -3.131], [-10.436, -10.331, -3.131], [-6.262, -8.855, -1.044], [-10.436, -8.855, -1.044], [-2.087, -2.952, -1.044], [-6.262, -2.952, -1.044], [-4.174, -1.476, -1.044], [-8.349, -1.476, -1.044], [-4.174, -7.38, -1.044], [-8.349, -7.38, -1.044], [-4.174, -5.904, 1.044], [-8.349, -5.904, 1.044], [0.0, 0.0, 1.044], [-4.174, 0.0, 1.044], [-6.262, -10.331, 1.044], [-10.436, -10.331, 1.044], [-2.087, -4.428, 1.044], [-6.262, -4.428, 1.044], [-2.087, -2.952, 3.131], [-6.262, -2.952, 3.131], [-10.436, -8.855, 3.131], [-6.262, -8.855, 3.131], [-4.174, -7.38, 3.131], [-8.349, -7.38, 3.131], [-8.349, -1.476, 3.131], [-4.174, -1.476, 3.131], [0.0, 0.0, 5.218], [-4.174, 0.0, 5.218], [-8.349, -5.904, 5.218], [-4.174, -5.904, 5.218], [-2.087, -4.428, 5.218], [-6.262, -4.428, 5.218], [-10.436, -10.331, 5.218], [-6.262, -10.331, 5.218], [-8.368, -7.446, 7.238], [-2.104, -2.916, 7.278], [-6.278, -2.95, 7.324], [-10.471, -8.882, 7.314], [-6.26, -8.867, 7.295], [-4.192, -1.459, 7.313], [-4.187, -7.395, 7.302], [-8.36, -1.46, 7.347], [-8.404, -5.889, 9.211], [-2.15, -4.456, 9.303], [-6.313, -4.439, 9.414], [-4.084, 0.003, 9.4], [-4.23, -5.926, 9.39], [-6.272, -10.21, 9.443], [-0.154, -0.02, 9.454], [-10.456, -10.393, 9.462], [-8.243, -7.363, 11.308], [-10.478, -8.676, 11.47], [-6.31, -2.906, 11.525], [-4.262, -1.368, 11.531], [-6.079, -8.794, 11.63], [-4.132, -7.027, 11.675], [-1.566, -3.649, 11.608], [-10.421, -11.63, 11.793], [-8.542, -0.544, 11.991], [-7.503, -5.327, 12.534], [-9.83, -10.143, 13.785], [-8.406, -2.736, 13.738], [-4.026, -5.35, 13.778], [-4.091, -10.201, 13.797], [-2.763, -2.718, 13.845], [-8.434, -7.697, 13.844], [-9.767, -5.43, 13.773], [-4.139, -0.446, 13.872], [-6.814, -10.064, 13.889], [-1.542, -0.478, 13.899], [-2.699, -7.622, 14.033], [-6.8, -0.66, 14.076], [-6.093, -3.895, 14.138], [-6.186, -6.557, 14.305], [-4.209, -2.905, 15.908], [-8.246, -5.224, 15.868], [-8.367, -9.972, 15.939], [-1.436, -2.913, 15.929], [-4.203, -7.589, 15.977], [-5.544, -9.95, 15.945], [-11.11, -9.949, 15.968], [-2.668, -5.214, 15.966], [-8.361, -0.498, 15.996], [-9.763, -7.637, 16.064], [-6.988, -2.739, 16.022], [-2.785, -0.49, 16.058], [-5.511, -0.54, 16.048], [-7.094, -7.718, 16.085], [-5.388, -5.254, 16.149], [-7.698, -11.17, 18.131], [-3.505, -8.81, 18.111], [-7.674, -6.419, 18.104], [-3.502, -4.097, 18.088], [-7.707, -1.695, 18.159], [-4.833, -1.696, 18.126], [-4.853, -11.112, 18.139], [-9.021, -8.77, 18.145], [-4.822, -6.452, 18.171], [-9.0, -4.037, 18.074], [-6.273, -4.047, 18.135], [-2.089, -1.716, 18.142], [-10.447, -11.15, 18.145], [-6.258, -8.792, 18.149], [-10.438, -6.418, 18.155], [-6.268, -11.144, 20.245], [-10.443, -8.789, 20.249], [-6.268, -6.429, 20.242], [-2.085, -4.064, 20.223], [-6.263, -1.702, 20.251], [-4.848, -4.037, 20.244], [-0.691, -1.673, 20.267], [-9.035, -11.121, 20.265], [-4.847, -8.764, 20.261], [-9.023, -6.404, 20.259], [-3.502, -1.721, 20.259], [-11.86, -11.171, 20.267], [-7.68, -8.812, 20.268], [-3.49, -6.451, 20.278], [-7.678, -4.094, 20.247], [-1.415, -0.543, 22.381], [-9.766, -9.985, 22.379], [-5.582, -7.627, 22.373], [-9.761, -5.269, 22.367], [-5.586, -2.914, 22.375], [-2.766, -2.856, 22.367], [-6.945, -0.493, 22.386], [-6.936, -9.943, 22.382], [-2.751, -7.584, 22.384], [-6.941, -5.219, 22.366], [-4.172, -5.243, 22.386], [-8.349, -2.883, 22.376], [-4.184, -0.516, 22.396], [-4.185, -9.963, 22.402], [-8.342, -7.604, 22.399], [-8.36, -0.514, 24.515], [-8.348, -9.972, 24.492], [-4.177, -7.607, 24.483], [-8.345, -5.262, 24.491], [-4.175, -2.888, 24.508], [-2.754, -5.233, 24.5], [-6.938, -2.844, 24.477], [-2.764, -0.482, 24.498], [-11.106, -9.946, 24.512], [-6.89, -7.627, 24.517], [-1.415, -2.919, 24.475], [-5.598, -0.53, 24.524], [-5.61, -9.968, 24.556], [-9.755, -7.657, 24.514], [-5.602, -5.272, 24.482]]}}, {"contact_face": "(001)", "contact_strains_percent": [1.4, -1.2], "area_angstrom2": 98.6, "formula": "In52P52Si80Ti43", "electron_barrier_eV": 0.34, "hole_barrier_eV": 1.0, "interface_energy_J_per_m2": 1.41, "k_mesh": [4, 2, 1], "largest_force_eV_per_angstrom": 0.077, "relaxation_settled": true, "thickest_mixed_layer_angstrom": 0.9, "contact_atoms": 123, "contact_atoms_over_3.6_angstrom_from_the_semiconductors": 90, "structure_from_the_learned_potential": {"lattice_angstrom": [[-8.349, 0.0, 0.0], [-4.174, -11.807, 0.0], [-3.48, -3.021, 44.738]], "species": ["Si", "Si", "Si", "Si", "Si", "Ti", "Si", "Ti", "Si", "Ti", "Ti", "Si", "Si", "Ti", "Si", "Si", "Si", "Si", "Si", "Si", "Si", "Si", "Si", "Si", "Si", "Ti", "Ti", "Ti", "Ti", "Ti", "P", "P", "P", "P", "Ti", "Ti", "In", "In", "In", "In", "P", "In", "P", "In", "In", "P", "In", "P", "In", "P", "P", "P", "In", "P", "In", "In", "P", "P", "In", "In", "In", "P", "In", "P", "In", "In", "In", "In", "P", "P", "P", "P", "In", "In", "In", "In", "P", "P", "P", "P", "In", "In", "In", "In", "P", "P", "P", "P", "In", "In", "In", "In", "P", "P", "P", "P", "In", "In", "In", "In", "P", "P", "P", "P", "In", "In", "In", "In", "P", "P", "P", "P", "P", "In", "In", "P", "P", "In", "In", "P", "In", "P", "P", "P", "In", "In", "P", "In", "In", "In", "P", "In", "In", "Ti", "P", "P", "P", "Ti", "Si", "Si", "Si", "Ti", "Si", "Ti", "Ti", "Ti", "Si", "Si", "Si", "Si", "Si", "Si", "Si", "Si", "Ti", "Ti", "Si", "Si", "Si", "Ti", "Si", "Si", "Si", "Si", "Ti", "Ti", "Si", "Ti", "Ti", "Ti", "Ti", "Ti", "Si", "Si", "Si", "Si", "Si", "Si", "Si", "Si", "Si", "Si", "Ti", "Ti", "Ti", "Ti", "Ti", "Si", "Si", "Si", "Si", "Si", "Si", "Si", "Si", "Si", "Si", "Ti", "Ti", "Ti", "Ti", "Ti", "Si", "Si", "Si", "Si", "Si", "Si", "Si", "Si", "Si", "Si", "Ti", "Ti", "Ti", "Ti", "Ti", "Si", "Si", "Si", "Si", "Si", "Si", "Si", "Si", "Si", "Si"], "cartesian_positions_angstrom": [[-6.776, -9.153, -18.146], [-5.298, -2.167, -18.115], [-5.352, -6.876, -18.125], [-2.582, -2.059, -18.107], [-9.491, -9.236, -18.105], [-3.936, -9.194, -18.118], [-6.762, -4.462, -18.096], [-8.132, -11.571, -18.104], [-2.63, -6.831, -18.087], [-3.948, -4.482, -18.082], [-8.137, -2.113, -18.068], [-9.477, -4.468, -18.061], [-10.949, -11.55, -18.07], [-8.139, -6.827, -18.08], [-5.283, -11.566, -18.052], [-7.37, -10.306, -16.091], [-4.872, -10.178, -16.018], [-7.131, -1.081, -15.995], [-3.241, -3.134, -15.98], [-8.95, -8.066, -15.994], [-4.634, -5.901, -15.98], [-7.497, -5.493, -15.979], [-3.195, -7.989, -15.973], [-4.639, -1.045, -15.951], [-8.867, -3.342, -15.913], [-6.193, -7.955, -15.935], [-5.942, -3.375, -15.897], [-10.116, -10.416, -15.888], [-10.257, -5.649, -15.878], [-1.88, -0.899, -15.816], [-12.202, -11.46, -14.521], [-3.958, -4.56, -14.297], [-8.089, -11.64, -14.174], [-8.453, -6.738, -14.045], [-7.748, -9.181, -13.862], [-6.157, -5.466, -13.727], [-1.799, -2.502, -13.352], [-10.622, -9.035, -13.356], [-7.027, -2.468, -13.331], [-4.963, -8.092, -13.329], [-6.174, -10.151, -11.745], [-8.317, -0.145, -11.664], [-2.122, -4.366, -11.512], [-8.255, -11.747, -11.511], [-4.169, -5.93, -11.492], [-6.348, -4.401, -11.485], [-8.454, -5.902, -11.451], [-10.425, -10.44, -11.242], [-6.209, -8.883, -9.488], [-4.117, -1.492, -9.464], [-8.331, -7.422, -9.421], [-8.396, -1.444, -9.403], [-6.281, -2.864, -9.373], [-4.156, -7.355, -9.36], [-2.055, -3.005, -9.354], [-10.447, -8.85, -9.279], [-6.266, -10.312, -7.353], [-6.258, -4.406, -7.333], [-4.157, -0.013, -7.325], [-8.325, -5.92, -7.317], [-0.021, 0.005, -7.293], [-2.073, -4.458, -7.281], [-4.182, -5.891, -7.279], [-10.432, -10.368, -7.255], [-6.262, -2.952, -5.218], [-2.087, -2.952, -5.218], [-6.262, -8.855, -5.218], [-10.436, -8.855, -5.218], [-8.349, -7.38, -5.218], [-4.174, -7.38, -5.218], [-4.174, -1.476, -5.218], [-8.349, -1.476, -5.218], [-4.174, 0.0, -3.131], [0.0, 0.0, -3.131], [-4.174, -5.904, -3.131], [-8.349, -5.904, -3.131], [-6.262, -4.428, -3.131], [-2.087, -4.428, -3.131], [-6.262, -10.331, -3.131], [-10.436, -10.331, -3.131], [-6.262, -8.855, -1.044], [-10.436, -8.855, -1.044], [-2.087, -2.952, -1.044], [-6.262, -2.952, -1.044], [-4.174, -1.476, -1.044], [-8.349, -1.476, -1.044], [-4.174, -7.38, -1.044], [-8.349, -7.38, -1.044], [-4.174, -5.904, 1.044], [-8.349, -5.904, 1.044], [0.0, 0.0, 1.044], [-4.174, 0.0, 1.044], [-6.262, -10.331, 1.044], [-10.436, -10.331, 1.044], [-2.087, -4.428, 1.044], [-6.262, -4.428, 1.044], [-2.087, -2.952, 3.131], [-6.262, -2.952, 3.131], [-10.436, -8.855, 3.131], [-6.262, -8.855, 3.131], [-4.174, -7.38, 3.131], [-8.349, -7.38, 3.131], [-8.349, -1.476, 3.131], [-4.174, -1.476, 3.131], [0.0, 0.0, 5.218], [-4.174, 0.0, 5.218], [-8.349, -5.904, 5.218], [-4.174, -5.904, 5.218], [-2.087, -4.428, 5.218], [-6.262, -4.428, 5.218], [-10.436, -10.331, 5.218], [-6.262, -10.331, 5.218], [-8.357, -1.566, 7.206], [-10.439, -8.771, 7.272], [-6.271, -8.822, 7.279], [-4.178, -1.514, 7.29], [-8.334, -7.338, 7.308], [-6.255, -3.016, 7.319], [-2.11, -3.02, 7.34], [-4.201, -7.311, 7.434], [-12.408, -11.725, 9.067], [-6.345, -10.407, 9.363], [-10.398, -10.192, 9.381], [-1.986, -4.56, 9.414], [-4.347, -0.189, 9.497], [-4.276, -5.751, 9.553], [-6.343, -4.256, 9.546], [-8.202, -6.12, 9.604], [-5.776, -2.2, 11.161], [-7.286, -8.4, 11.268], [-8.285, -1.132, 11.336], [-1.79, -3.072, 11.483], [-11.601, -9.166, 11.485], [-5.632, -11.042, 11.601], [-4.921, -6.551, 12.053], [-9.483, -6.22, 12.468], [-3.266, -0.521, 12.489], [-7.495, -0.417, 13.733], [-4.69, -5.014, 13.773], [-4.727, -9.878, 13.8], [-6.099, -2.854, 13.799], [-3.223, -7.451, 13.799], [-10.219, -9.813, 13.821], [-7.389, -9.899, 13.83], [-7.429, -5.164, 13.84], [-3.32, -2.688, 13.892], [-5.97, -7.624, 13.908], [-8.748, -2.785, 13.932], [-8.552, -7.617, 13.931], [-2.182, -4.97, 13.991], [-4.903, -0.169, 13.99], [-1.661, -0.57, 14.062], [-10.898, -11.027, 15.954], [-4.017, -8.654, 15.967], [-5.363, -1.607, 15.988], [-5.344, -6.3, 16.002], [-6.704, -3.975, 16.004], [-8.173, -6.3, 16.007], [-8.17, -1.574, 16.012], [-9.538, -8.671, 16.013], [-2.522, -6.321, 16.015], [-8.124, -11.009, 16.038], [-6.671, -8.701, 16.045], [-4.031, -3.93, 16.048], [-9.518, -3.948, 16.057], [-5.338, -11.021, 16.071], [-2.567, -1.61, 16.072], [-7.444, -7.487, 18.15], [-11.613, -9.853, 18.118], [-3.267, -0.4, 18.162], [-7.435, -2.774, 18.14], [-3.26, -5.132, 18.154], [-4.603, -7.49, 18.135], [-8.795, -9.845, 18.141], [-0.422, -0.411, 18.16], [-4.613, -2.756, 18.147], [-8.778, -5.133, 18.16], [-10.275, -7.496, 18.148], [-6.106, -9.85, 18.169], [-6.1, -0.407, 18.118], [-1.918, -2.772, 18.169], [-6.094, -5.139, 18.148], [-5.347, -8.67, 20.273], [-9.523, -11.04, 20.261], [-1.171, -1.587, 20.276], [-5.345, -3.954, 20.27], [-9.524, -6.316, 20.271], [-8.186, -8.675, 20.27], [-4.004, -11.026, 20.267], [-4.006, -1.59, 20.276], [-8.177, -3.951, 20.271], [-4.01, -6.316, 20.272], [-10.871, -8.677, 20.264], [-6.687, -11.036, 20.283], [-6.687, -1.587, 20.262], [-2.517, -3.955, 20.279], [-6.685, -6.314, 20.274], [-7.435, -9.852, 22.395], [-7.438, -0.41, 22.389], [-3.261, -2.773, 22.395], [-7.433, -5.133, 22.394], [-3.259, -7.495, 22.4], [-4.603, -9.853, 22.399], [-4.609, -0.41, 22.393], [-8.777, -2.777, 22.391], [-4.6, -5.133, 22.399], [-8.777, -7.494, 22.39], [-10.27, -9.853, 22.383], [-1.922, -0.41, 22.398], [-6.095, -2.765, 22.388], [-1.92, -5.134, 22.401], [-6.097, -7.49, 22.399], [-5.349, -11.041, 24.519], [-5.338, -1.599, 24.518], [-9.514, -3.955, 24.52], [-5.342, -6.313, 24.526], [-9.525, -8.675, 24.504], [-8.176, -11.041, 24.506], [-8.171, -1.599, 24.508], [-3.997, -3.958, 24.527], [-8.173, -6.328, 24.516], [-4.016, -8.674, 24.53], [-10.879, -11.018, 24.503], [-2.51, -1.602, 24.513], [-6.682, -3.947, 24.507], [-2.517, -6.306, 24.534], [-6.687, -8.669, 24.523]]}, "structure_relaxed_in_r2scan": {"lattice_angstrom": [[-8.349, 0.0, 0.0], [-4.174, -11.807, 0.0], [-3.511, -3.017, 44.825]], "species": ["Si", "Si", "Si", "Si", "Si", "Ti", "Si", "Ti", "Si", "Ti", "Ti", "Si", "Si", "Ti", "Si", "Si", "Si", "Si", "Si", "Si", "Si", "Si", "Si", "Si", "Si", "Ti", "Ti", "Ti", "Ti", "Ti", "P", "P", "P", "P", "Ti", "Ti", "In", "In", "In", "In", "P", "In", "P", "In", "In", "P", "In", "P", "In", "P", "P", "P", "In", "P", "In", "In", "P", "P", "In", "In", "In", "P", "In", "P", "In", "In", "In", "In", "P", "P", "P", "P", "In", "In", "In", "In", "P", "P", "P", "P", "In", "In", "In", "In", "P", "P", "P", "P", "In", "In", "In", "In", "P", "P", "P", "P", "In", "In", "In", "In", "P", "P", "P", "P", "In", "In", "In", "In", "P", "P", "P", "P", "P", "In", "In", "P", "P", "In", "In", "P", "In", "P", "P", "P", "In", "In", "P", "In", "In", "In", "P", "In", "In", "Ti", "P", "P", "P", "Ti", "Si", "Si", "Si", "Ti", "Si", "Ti", "Ti", "Ti", "Si", "Si", "Si", "Si", "Si", "Si", "Si", "Si", "Ti", "Ti", "Si", "Si", "Si", "Ti", "Si", "Si", "Si", "Si", "Ti", "Ti", "Si", "Ti", "Ti", "Ti", "Ti", "Ti", "Si", "Si", "Si", "Si", "Si", "Si", "Si", "Si", "Si", "Si", "Ti", "Ti", "Ti", "Ti", "Ti", "Si", "Si", "Si", "Si", "Si", "Si", "Si", "Si", "Si", "Si", "Ti", "Ti", "Ti", "Ti", "Ti", "Si", "Si", "Si", "Si", "Si", "Si", "Si", "Si", "Si", "Si", "Ti", "Ti", "Ti", "Ti", "Ti", "Si", "Si", "Si", "Si", "Si", "Si", "Si", "Si", "Si", "Si"], "cartesian_positions_angstrom": [[-6.736, -9.171, -18.186], [-5.27, -2.168, -18.148], [-5.322, -6.873, -18.16], [-2.538, -2.073, -18.129], [-9.475, -9.216, -18.128], [-3.906, -9.187, -18.139], [-6.73, -4.487, -18.12], [-8.114, -11.58, -18.128], [-2.595, -6.827, -18.115], [-3.941, -4.488, -18.106], [-8.107, -2.126, -18.069], [-9.462, -4.472, -18.087], [-10.923, -11.545, -18.086], [-8.099, -6.83, -18.09], [-5.241, -11.57, -18.086], [-7.325, -10.337, -16.115], [-4.841, -10.179, -16.043], [-7.108, -1.08, -15.981], [-3.233, -3.154, -16.013], [-8.914, -8.052, -15.997], [-4.612, -5.899, -15.984], [-7.474, -5.517, -15.983], [-3.146, -7.972, -15.979], [-4.628, -1.055, -15.979], [-8.838, -3.352, -15.896], [-6.151, -7.967, -15.987], [-5.907, -3.372, -15.94], [-10.072, -10.422, -15.909], [-10.225, -5.649, -15.877], [-1.839, -0.903, -15.84], [-12.21, -11.469, -14.537], [-3.989, -4.557, -14.281], [-8.15, -11.662, -14.171], [-8.541, -6.749, -13.983], [-7.755, -9.194, -13.955], [-6.191, -5.551, -13.746], [-1.855, -2.535, -13.374], [-10.591, -9.004, -13.355], [-7.069, -2.499, -13.347], [-4.979, -8.191, -13.358], [-6.182, -10.161, -11.754], [-8.339, -0.196, -11.683], [-2.164, -4.354, -11.482], [-8.313, -11.746, -11.535], [-4.2, -5.948, -11.559], [-6.369, -4.383, -11.506], [-8.472, -5.837, -11.407], [-10.484, -10.444, -11.256], [-6.214, -8.89, -9.507], [-4.145, -1.476, -9.448], [-8.343, -7.428, -9.427], [-8.415, -1.452, -9.386], [-6.301, -2.872, -9.374], [-4.176, -7.342, -9.383], [-2.088, -2.991, -9.328], [-10.472, -8.847, -9.304], [-6.271, -10.303, -7.351], [-6.266, -4.409, -7.327], [-4.166, -0.003, -7.326], [-8.332, -5.926, -7.329], [-0.025, 0.009, -7.299], [-2.083, -4.466, -7.27], [-4.19, -5.897, -7.293], [-10.44, -10.354, -7.26], [-6.262, -2.952, -5.218], [-2.087, -2.952, -5.218], [-6.262, -8.855, -5.218], [-10.436, -8.855, -5.218], [-8.349, -7.38, -5.218], [-4.174, -7.38, -5.218], [-4.174, -1.476, -5.218], [-8.349, -1.476, -5.218], [-4.174, 0.0, -3.131], [0.0, 0.0, -3.131], [-4.174, -5.904, -3.131], [-8.349, -5.904, -3.131], [-6.262, -4.428, -3.131], [-2.087, -4.428, -3.131], [-6.262, -10.331, -3.131], [-10.436, -10.331, -3.131], [-6.262, -8.855, -1.044], [-10.436, -8.855, -1.044], [-2.087, -2.952, -1.044], [-6.262, -2.952, -1.044], [-4.174, -1.476, -1.044], [-8.349, -1.476, -1.044], [-4.174, -7.38, -1.044], [-8.349, -7.38, -1.044], [-4.174, -5.904, 1.044], [-8.349, -5.904, 1.044], [0.0, 0.0, 1.044], [-4.174, 0.0, 1.044], [-6.262, -10.331, 1.044], [-10.436, -10.331, 1.044], [-2.087, -4.428, 1.044], [-6.262, -4.428, 1.044], [-2.087, -2.952, 3.131], [-6.262, -2.952, 3.131], [-10.436, -8.855, 3.131], [-6.262, -8.855, 3.131], [-4.174, -7.38, 3.131], [-8.349, -7.38, 3.131], [-8.349, -1.476, 3.131], [-4.174, -1.476, 3.131], [0.0, 0.0, 5.218], [-4.174, 0.0, 5.218], [-8.349, -5.904, 5.218], [-4.174, -5.904, 5.218], [-2.087, -4.428, 5.218], [-6.262, -4.428, 5.218], [-10.436, -10.331, 5.218], [-6.262, -10.331, 5.218], [-8.354, -1.556, 7.211], [-10.433, -8.755, 7.266], [-6.268, -8.813, 7.264], [-4.171, -1.504, 7.281], [-8.328, -7.333, 7.289], [-6.243, -3.002, 7.318], [-2.108, -3.017, 7.347], [-4.202, -7.3, 7.427], [-12.375, -11.691, 9.054], [-6.339, -10.405, 9.324], [-10.373, -10.159, 9.383], [-1.961, -4.558, 9.413], [-4.348, -0.194, 9.511], [-4.259, -5.724, 9.539], [-6.335, -4.256, 9.535], [-8.166, -6.152, 9.603], [-5.77, -2.2, 11.137], [-7.251, -8.452, 11.229], [-8.249, -1.108, 11.322], [-1.747, -3.081, 11.486], [-11.636, -9.16, 11.447], [-5.621, -11.055, 11.558], [-4.906, -6.553, 12.041], [-9.502, -6.224, 12.478], [-3.291, -0.51, 12.462], [-7.507, -0.414, 13.737], [-4.713, -5.035, 13.792], [-4.724, -9.897, 13.758], [-6.07, -2.894, 13.795], [-3.202, -7.459, 13.826], [-10.328, -9.834, 13.831], [-7.365, -9.92, 13.835], [-7.482, -5.153, 13.9], [-3.345, -2.68, 13.908], [-5.937, -7.646, 13.893], [-8.732, -2.76, 13.934], [-8.572, -7.642, 13.92], [-2.168, -4.943, 13.996], [-4.88, -0.159, 14.031], [-1.669, -0.528, 14.035], [-10.908, -11.043, 15.99], [-4.014, -8.669, 15.992], [-5.354, -1.605, 16.001], [-5.353, -6.31, 15.989], [-6.725, -3.97, 16.037], [-8.179, -6.323, 16.023], [-8.156, -1.582, 16.031], [-9.546, -8.684, 16.008], [-2.533, -6.311, 16.021], [-8.11, -11.03, 16.056], [-6.672, -8.698, 16.056], [-4.015, -3.95, 16.065], [-9.514, -3.944, 16.071], [-5.343, -11.024, 16.083], [-2.563, -1.589, 16.075], [-7.444, -7.496, 18.173], [-11.617, -9.856, 18.149], [-3.264, -0.405, 18.195], [-7.439, -2.774, 18.176], [-3.257, -5.138, 18.179], [-4.609, -7.494, 18.147], [-8.807, -9.851, 18.158], [-0.43, -0.414, 18.19], [-4.618, -2.763, 18.174], [-8.789, -5.147, 18.181], [-10.262, -7.495, 18.165], [-6.085, -9.849, 18.198], [-6.083, -0.414, 18.147], [-1.906, -2.773, 18.193], [-6.08, -5.145, 18.161], [-5.345, -8.669, 20.305], [-9.52, -11.044, 20.297], [-1.17, -1.592, 20.317], [-5.351, -3.961, 20.306], [-9.53, -6.317, 20.308], [-8.163, -8.676, 20.302], [-3.986, -11.029, 20.301], [-3.988, -1.596, 20.313], [-8.164, -3.96, 20.306], [-3.999, -6.318, 20.304], [-10.886, -8.68, 20.291], [-6.706, -11.041, 20.32], [-6.701, -1.598, 20.302], [-2.534, -3.958, 20.314], [-6.705, -6.32, 20.303], [-7.439, -9.854, 22.435], [-7.438, -0.414, 22.428], [-3.259, -2.775, 22.44], [-7.434, -5.137, 22.434], [-3.258, -7.499, 22.438], [-4.618, -9.858, 22.434], [-4.627, -0.419, 22.435], [-8.792, -2.785, 22.439], [-4.612, -5.139, 22.441], [-8.794, -7.5, 22.427], [-10.251, -9.857, 22.42], [-1.9, -0.411, 22.438], [-6.077, -2.77, 22.43], [-1.905, -5.132, 22.446], [-6.077, -7.491, 22.435], [-5.36, -11.034, 24.563], [-5.338, -1.608, 24.567], [-9.52, -3.951, 24.58], [-5.348, -6.318, 24.578], [-9.533, -8.677, 24.549], [-8.169, -11.046, 24.551], [-8.16, -1.593, 24.564], [-3.999, -3.963, 24.58], [-8.164, -6.327, 24.563], [-4.012, -8.674, 24.579], [-10.899, -11.022, 24.548], [-2.524, -1.599, 24.566], [-6.697, -3.951, 24.563], [-2.533, -6.314, 24.591], [-6.703, -8.668, 24.57]]}}], "notes_on_the_results": {"notes": ["in cells 1 and 2 the two interfaces together are rich in the semiconductor's anions, as the search could choose among a face's endings and add atoms; a real contact with fewer to draw on could have another barrier", "at electron barriers under 0.09 eV the Fermi level is inside r²SCAN's own conduction band, whose electrons may hold the barrier up", "the search could add or remove atoms at the chemical potentials given, as if from a reservoir, and the interface energy includes what that gained; had the two crystals been their only source, with pure elements left over, the same cells would give 1.64 J/m², or less if those elements reacted in turn"]}, "run_times": ["structure search with the learned potential PET-MAD, 6 runs (142 to 227 atoms): 625 to 1,135 s each on 16 vCPUs (AMD EPYC, Intel Xeon).", "r²SCAN relaxation in our DFT code, 3 runs (199 to 227 atoms): 353 to 574 s each on 16 vCPUs (AMD EPYC, Intel Xeon).", "r²SCAN single point in our DFT code (199 atoms): 720 s on 16 vCPUs (AMD EPYC).", "r²SCAN single point in our DFT code (211 atoms): 210 s on 16 vCPUs (AMD EPYC).", "r²SCAN single point in our DFT code (227 atoms): 257 s on 60 vCPUs (Intel Xeon)."]}